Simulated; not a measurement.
{"formula": "Ca5Al5Sn", "space_group": "P-6m2", "property": "Bader charges", "method": {"name": "r²SCAN, with Bader's analysis of the density", "program": "our DFT code", "known_error": "In our tests on over 100 crystals, our DFT code's and VASP's mean charges of an element differed by 0.01 e in the median, and by about 0.3 e at most, in perchlorates, where our DFT code's match a calculation with all the electrons."}, "notes": ["Sites are numbered by element in the order of the structure's list, and are given only where an element's atoms differ by 0.05 e or more.", "A Bader charge is not an oxidation state: in a salt it's usually smaller, and in an alloy it also counts how the atoms share the space.", "Our own script averages the atoms' charges, and gives any maximum of the density on a bond between two like atoms of a non-metal or metalloid to those atoms.", "Electrons between the atoms, as in an electride, count as an atom's unless the density has a maximum there.", "The values leave out spin–orbit coupling."], "values": {"mean_charges_e": {"Ca": 1.29, "Al": -0.82, "Sn": -2.34}, "charges_of_unlike_sites_e": {"Al1": -1.22, "Al2": -0.55}, "mean_basin_volumes_Å3": {"Ca": 16.2, "Al": 27.7, "Sn": 58.5}}, "structure": {"cell": {"a": 5.563, "c": 10.367}, "sites": [["Ca", "1a", 0, 0, 0], ["Ca", "2h", "1/3", "2/3", 0.3266], ["Ca", "2i", "2/3", "1/3", 0.1905], ["Al", "2g", 0, 0, 0.296], ["Al", "3k", 0.8292, 0.1708, 0.5], ["Sn", "1c", "1/3", "2/3", 0]], "relaxed_in": "r²SCAN", "starting_structure": "a calculated one, made by putting other elements into a structure from the Materials Project or the Crystallography Open Database and relaxing it with the learned potential PET-OMat"}, "ground_state": {"method": "r²SCAN", "program": "our DFT code", "energy_above_hull_meV_per_atom": 26, "magnetic_order": "none"}, "run_times": {"this_property": ["Our DFT code, r²SCAN single point with Bader charges (11 atoms, 405 k-points): 22 s on 4 vCPUs (AMD EPYC)."]}}